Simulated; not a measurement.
{"series": "The (11-23)[1-100] symmetric tilt boundary in hcp crystals", "what_changes": "the crystal", "about": "These values are gathered from the members' own records, and the series may have further members that aren't given here. A pair of members is compared in the methods that have both. The methods disagree on it if two put it in opposite orders, each by more than any stated margin, and it's otherwise too close to tell if one is within that margin. Signs are counted likewise. A percentage is null where the mean size is within the margin. Agreement between methods doesn't show that they're right.", "quantities": [{"quantity": "the boundary's energy, in J/m²", "methods_and_checks": [{"for": ["Co"], "about": "DFT at 0 K in the DFT code, on the lowest form that a search with potentials found, but for any that was set aside. The parted faces keep the boundary's repeat, with no larger reconstruction, and may keep part of the boundary. This sort missed its lab check, of clean boundaries in metals. The median of three of our higher-energy boundaries stood for a polycrystal. The energies were measured hot, and ours are at 0 K. Works of separation are unchecked."}, {"for": ["Hf", "Os", "Re", "Ru", "Ti", "Zr"], "about": "DFT at 0 K in the DFT code, on the lowest form that a search with potentials found, but for any that was set aside. r²SCAN relaxed it, and PBEsol and RPBE are single points, scaled to their own bulk volumes. The parted faces keep the boundary's repeat, with no larger reconstruction, and may keep part of the boundary. This sort missed its lab check, of clean boundaries in metals. The median of three of our higher-energy boundaries stood for a polycrystal. The energies were measured hot, and ours are at 0 K. Works of separation are unchecked."}], "members": [{"member": "Co"}, {"member": "Hf", "note": "52% of the cell's atoms fit neither grain, so this is a wide layer, perhaps of another phase, whose energy needn't be a sharp boundary's and may depend on the cell.", "r²SCAN": 0.938, "PBEsol": 0.903, "RPBE": 0.877}, {"member": "Os", "note": "With all its atoms free, the cleaved cell's thin grains or its second boundary changed, and r²SCAN's work of separation was 6.09 J/m². So the half of it around that boundary was held, which can leave the work a few per cent high.", "r²SCAN": 2.345, "PBEsol": 2.448, "RPBE": 2.164}, {"member": "Re", "r²SCAN": 1.494, "PBEsol": 1.603, "RPBE": 1.427}, {"member": "Ru", "r²SCAN": 1.886, "PBEsol": 2.014, "RPBE": 1.728}, {"member": "Ti", "note": "In our r²SCAN single points the ω phase lies about 15 meV an atom below hcp, so an ω-like core would be favoured. With all its atoms free, the cleaved cell's thin grains or its second boundary changed, and r²SCAN's work of separation was 3.12 J/m². So the half of it around that boundary was held, which can leave the work a few per cent high. The grains are distorted even in their middles (an atom's neighbours lie up to 0.22 Å from their places), so the two boundaries interact. 60% of the cell's atoms fit neither grain, so this is a wide layer, perhaps of another phase, whose energy needn't be a sharp boundary's and may depend on the cell.", "r²SCAN": 0.694, "PBEsol": 0.677, "RPBE": 0.683}, {"member": "Zr", "note": "In our r²SCAN single points the ω phase lies about 15 meV an atom below hcp, so an ω-like core would be favoured. A lower candidate was set aside, since its grains had distorted to their middles or its relaxation hadn't ended. The grains are distorted even in their middles (an atom's neighbours lie up to 0.14 Å from their places), so the two boundaries interact. 52% of the cell's atoms fit neither grain, so this is a wide layer, perhaps of another phase, whose energy needn't be a sharp boundary's and may depend on the cell.", "r²SCAN": 0.68, "PBEsol": 0.68, "RPBE": 0.671}]}, {"quantity": "the work of separation, in J/m²", "methods_and_checks": [{"for": ["Co"], "about": "DFT at 0 K in the DFT code, on the lowest form that a search with potentials found, but for any that was set aside. The parted faces keep the boundary's repeat, with no larger reconstruction, and may keep part of the boundary. This sort missed its lab check, of clean boundaries in metals. The median of three of our higher-energy boundaries stood for a polycrystal. The energies were measured hot, and ours are at 0 K. Works of separation are unchecked."}, {"for": ["Hf", "Os", "Re", "Ru", "Ti", "Zr"], "about": "DFT at 0 K in the DFT code, on the lowest form that a search with potentials found, but for any that was set aside. r²SCAN relaxed it, and PBEsol and RPBE are single points, scaled to their own bulk volumes. The parted faces keep the boundary's repeat, with no larger reconstruction, and may keep part of the boundary. This sort missed its lab check, of clean boundaries in metals. The median of three of our higher-energy boundaries stood for a polycrystal. The energies were measured hot, and ours are at 0 K. Works of separation are unchecked."}], "members": [{"member": "Co"}, {"member": "Hf", "note": "52% of the cell's atoms fit neither grain, so this is a wide layer, perhaps of another phase, whose energy needn't be a sharp boundary's and may depend on the cell.", "r²SCAN": 3.45, "PBEsol": 3.45, "RPBE": 2.85}, {"member": "Os", "note": "With all its atoms free, the cleaved cell's thin grains or its second boundary changed, and r²SCAN's work of separation was 6.09 J/m². So the half of it around that boundary was held, which can leave the work a few per cent high.", "r²SCAN": 6.11, "PBEsol": 6.4, "RPBE": 5.22}, {"member": "Re", "r²SCAN": 5.97, "PBEsol": 6.3, "RPBE": 5.2}, {"member": "Ru", "r²SCAN": 5.13, "PBEsol": 5.49, "RPBE": 4.28}, {"member": "Ti", "note": "In our r²SCAN single points the ω phase lies about 15 meV an atom below hcp, so an ω-like core would be favoured. With all its atoms free, the cleaved cell's thin grains or its second boundary changed, and r²SCAN's work of separation was 3.12 J/m². So the half of it around that boundary was held, which can leave the work a few per cent high. The grains are distorted even in their middles (an atom's neighbours lie up to 0.22 Å from their places), so the two boundaries interact. 60% of the cell's atoms fit neither grain, so this is a wide layer, perhaps of another phase, whose energy needn't be a sharp boundary's and may depend on the cell.", "r²SCAN": 3.63, "PBEsol": 4.0, "RPBE": 3.23}, {"member": "Zr", "note": "In our r²SCAN single points the ω phase lies about 15 meV an atom below hcp, so an ω-like core would be favoured. A lower candidate was set aside, since its grains had distorted to their middles or its relaxation hadn't ended. The grains are distorted even in their middles (an atom's neighbours lie up to 0.14 Å from their places), so the two boundaries interact. 52% of the cell's atoms fit neither grain, so this is a wide layer, perhaps of another phase, whose energy needn't be a sharp boundary's and may depend on the cell.", "r²SCAN": 3.14, "PBEsol": 3.21, "RPBE": 2.64}]}, {"quantity": "the excess volume, in Å³/Å²", "methods_and_checks": [{"for": ["Co"], "about": "DFT at 0 K in the DFT code, on the lowest form that a search with potentials found, but for any that was set aside. The parted faces keep the boundary's repeat, with no larger reconstruction, and may keep part of the boundary. This sort missed its lab check, of clean boundaries in metals. The median of three of our higher-energy boundaries stood for a polycrystal. The energies were measured hot, and ours are at 0 K. Works of separation are unchecked."}, {"for": ["Hf", "Os", "Re", "Ru", "Ti", "Zr"], "about": "DFT at 0 K in the DFT code, on the lowest form that a search with potentials found, but for any that was set aside. r²SCAN relaxed it, and PBEsol and RPBE are single points, scaled to their own bulk volumes. The parted faces keep the boundary's repeat, with no larger reconstruction, and may keep part of the boundary. This sort missed its lab check, of clean boundaries in metals. The median of three of our higher-energy boundaries stood for a polycrystal. The energies were measured hot, and ours are at 0 K. Works of separation are unchecked."}], "members": [{"member": "Co"}, {"member": "Hf", "note": "52% of the cell's atoms fit neither grain, so this is a wide layer, perhaps of another phase, whose energy needn't be a sharp boundary's and may depend on the cell.", "r²SCAN": 0.2}, {"member": "Os", "note": "With all its atoms free, the cleaved cell's thin grains or its second boundary changed, and r²SCAN's work of separation was 6.09 J/m². So the half of it around that boundary was held, which can leave the work a few per cent high.", "r²SCAN": 0.31}, {"member": "Re", "r²SCAN": 0.23}, {"member": "Ru", "r²SCAN": 0.29}, {"member": "Ti", "note": "In our r²SCAN single points the ω phase lies about 15 meV an atom below hcp, so an ω-like core would be favoured. With all its atoms free, the cleaved cell's thin grains or its second boundary changed, and r²SCAN's work of separation was 3.12 J/m². So the half of it around that boundary was held, which can leave the work a few per cent high. The grains are distorted even in their middles (an atom's neighbours lie up to 0.22 Å from their places), so the two boundaries interact. 60% of the cell's atoms fit neither grain, so this is a wide layer, perhaps of another phase, whose energy needn't be a sharp boundary's and may depend on the cell.", "r²SCAN": 0.2}, {"member": "Zr", "note": "In our r²SCAN single points the ω phase lies about 15 meV an atom below hcp, so an ω-like core would be favoured. A lower candidate was set aside, since its grains had distorted to their middles or its relaxation hadn't ended. The grains are distorted even in their middles (an atom's neighbours lie up to 0.14 Å from their places), so the two boundaries interact. 52% of the cell's atoms fit neither grain, so this is a wide layer, perhaps of another phase, whose energy needn't be a sharp boundary's and may depend on the cell.", "r²SCAN": 0.14}]}]}